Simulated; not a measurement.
{"fragment": "H", "formula": "H", "covered_by": "CH2CHCH2*, 2 in the cell, or 1.7 a nm²", "face": "NiSi(111)", "about": "Part of a network of reactions for the thermal atomic layer deposition of NiSi on itself. The slab was cut from the crystal at rev-vdW-DF2's lattice (a = 5.156, b = 3.364, c = 5.600 Å), and is 8.2 Å thick, with its lowest 57% of atoms held and Ni and Si outermost. In rev-vdW-DF2 it had the lowest surface energy, by only 1 to 3%, of 39 endings of 9 low-index faces that aren't polar, each in its smallest cell, at chemical potentials midway between those of the film's equilibria with its two neighbouring solids. In rev-vdW-DF2's tests of this slab with Cl, CO and an adatom, a finer k-mesh than the energies' moved an energy of adsorption by up to 0.01 eV (0.8%), a wider cell (where the site was the same) by 0.009 eV (0.7%), and more held layers by 0.03 eV (2.3%), where the percentages are of those energies' mean size.", "method": "Plane-wave PAW DFT in our DFT code. rev-vdW-DF2 made the structures and vibrations, from starts that learned potentials proposed, and r²SCAN+rVV10, optB88-vdW and RPBE are single points on those structures. optB88-vdW is close kin to rev-vdW-DF2, so their agreement shows little. RPBE has no dispersion, so it binds large fragments too weakly, to the slab and to each other. A star marks what is adsorbed. Energies are electronic, with no zero-point energy unless they say so. PET-MAD ran with D3 dispersion. The slab is Ni42Si48, with its lowest 51 atoms held, in a cell of 1.16 nm² by 25 Å, with a dipole correction. Its k-mesh is 2×2 shifted for structures and 3×3 shifted for energies, which are extrapolated from a Gaussian smearing of 0.2 eV. Each energy had a search for lower electronic states. rev-vdW-DF2's also tested for a magnet, and the other methods have spin only where it found one. In a bond or a structure the slab's atoms are marked (s) and the layer's (l), and z is from the slab's highest atom under the layer alone. Atoms count as bonded within 1.22 times the sum of their covalent radii plus 0.1 Å, and hollows of different stacking aren't told apart. Wavenumbers are with the slab held still, so by the reduced mass the stretch of a bond to one of its atoms is too low, by up to about half where that atom is much the lighter. The layer is held still too, so the stretch of a heavy atom's bond to one of its light atoms can be several times too low. The layer's copies are spectators, and whatever the equation names is added to them. Every structure has that same count, which stay whole on the slab but are arranged anew, and its energy is taken against the layer alone, as its own search arranged it, which needn't be the lowest way. What is added can squeeze the spectators into the rest of a small cell, which can cost more than on a wide face at this coverage. Only a metal atom that is added, bare or in a complex, may bond to spectators, and not if one of its ligands is their like. Any other bond to one counts as another species, and so as another step. Whether such a layer would form, or last at a process's temperature, isn't tested here.", "the_layer_alone_in_rev-vdW-DF2": {"copies_by_their_bonds": {"C to 1 Si (×3)": 2}}, "known_errors": ["Against 9 binding energies of H, O and small molecules on Ru, Rh and Ir, derived from measurements, the mean absolute error was 0.33 eV (29% of the mean size) in rev-vdW-DF2, 0.49 (43%) in r²SCAN+rVV10, 0.33 (29%) in optB88-vdW and 0.29 (25%) in RPBE. In rev-vdW-DF2, all of them were too strong. RPBE's error is mostly that of NH₃ and two alkanes, which it binds too weakly or not at all. In rev-vdW-DF2, 7 differences between them of over 0.2 eV (0.61 on average) were 25% off, and 100% had the right sign. So rev-vdW-DF2 missed our pass mark (0.2 eV and 25%, with differences under 50% off and 85% right in sign). Trends between faces are barely tested. No measured case had a halogen, a precursor or a large ligand, or was on Mo or a compound.", "That check is of clean faces. Among spectators only two values were checked, water's binding among O on Ru and CO's barrier to burning among O on Rh (with 0.44 of a layer, against the measured 0.5), and the mean absolute error was 0.18 eV (20% of the mean size) in rev-vdW-DF2, 0.33 (37%) in r²SCAN+rVV10, 0.18 (21%) in optB88-vdW and 0.27 (30%) in RPBE. These are too few for a pass.", "A lower arrangement may exist. A fragment that is no step's reactant has seldom had such a start.", "Of 161 random states and tops on covered faces, a search twice as long from another seed found one lower by over 0.1 eV for 29 (18%), by 1.12 eV at most, and only a higher one for 25. It found one for 1 of the 2 that had none.", "In 14 random cases with no spin in the narrower cells, VASP's r²SCAN+rVV10 gave the saddles' heights over their two ends within 0.008 eV of this program's on average (1.0% of their mean size), and 0.04 eV at worst."], "search": "The learned potential PET-MAD relaxed 62 starts, and then 32 changes to the lowest. Some were set aside, as a spectator broke up (2 starts); it bonded to a spectator (2 starts). Another learned potential relaxed the lowest again. DFT relaxed 3 of the proposed structures.", "reaction": "0.5 H2(g) → H*", "its_energy_eV": {"covered": {"rev-vdW-DF2": -0.6, "r²SCAN+rVV10": -0.72, "optB88-vdW": -0.61, "RPBE": -0.52, "range": "0.20 eV, 33% of their mean size (0.12 eV without RPBE)", "signs": "agree"}, "clean": {"rev-vdW-DF2": -0.61, "r²SCAN+rVV10": -0.74, "optB88-vdW": -0.61, "RPBE": -0.53}}, "rise_from_the_clean_face_eV": {"rev-vdW-DF2": 0.01, "r²SCAN+rVV10": 0.02, "optB88-vdW": 0.01, "RPBE": 0.01, "range": "0.01 eV, of values near zero (0.01 eV without RPBE)", "signs": "too near zero to tell"}, "in_rev-vdW-DF2": {"bonded": "H to 1 Si", "bonded_on_the_clean_face": "H to 1 Si", "bonds_to_the_slab_Å": {"H1–Si(s)": [1.51]}, "bader_charge_e": -0.64, "work_function_eV": {"the_layer_alone": 4.2, "with_it": 4.21}, "wavenumbers_cm-1": "537 564 2006", "to_the_nearest_spectators_Å": ["H1–C(l) 3.75", "H1–H(l) 4.31"], "structure_Å": "H1 0.00 0.00 1.47; Si(s) 0.41 -0.04 0.01; C(l) -0.08 3.75 1.56; H(l) 4.30 0.10 1.77"}, "run_times": ["a search for a fragment's layers with the learned potential PET-MAD (154 atoms): 4,420 s on 16 vCPUs (AMD EPYC).", "anneals by molecular dynamics, and relaxations with a learned potential, and not DFT (106 atoms): 54 s on one shared H100.", "relaxations with a learned potential, and not DFT, 2 runs (106 to 107 atoms): 1 to 2 s each on one shared H100.", "rev-vdW-DF2 relaxation of a slab in our DFT code, 5 runs (106 to 107 atoms): 67 to 127 s each on 16 vCPUs (AMD EPYC, Intel Xeon).", "rev-vdW-DF2 single point on a slab in our DFT code, with a search for lower electronic states, 4 runs (106 to 107 atoms): 37 to 742 s each on 16 vCPUs (AMD EPYC, Intel Xeon).", "a search for a fragment's poses with the learned potential PET-MAD (91 atoms): 100 s on 16 vCPUs (AMD EPYC).", "a search for a fragment's poses among spectators with the learned potential PET-MAD (107 atoms): 250 s on 16 vCPUs (Intel Xeon).", "r²SCAN+rVV10 single point on a slab in our DFT code, with a search for lower electronic states, 2 runs (106 to 107 atoms): 218 to 542 s each on 16 vCPUs (Intel Xeon).", "optB88-vdW single point on a slab in our DFT code, with a search for lower electronic states, 2 runs (106 to 107 atoms): 52 to 78 s each on 16 vCPUs (AMD EPYC).", "RPBE single point on a slab in our DFT code, with a search for lower electronic states, 2 runs (106 to 107 atoms): 61 to 63 s each on 16 vCPUs (AMD EPYC, Intel Xeon).", "rev-vdW-DF2 force constants of an adsorbate by finite differences in our DFT code (107 atoms): 95 s on 16 vCPUs (AMD EPYC)."]}